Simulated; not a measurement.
{"formula": "Ru2TaSn", "space_group": "I4/mmm", "property": "magnetic ground state among collinear orders", "method": {"name": "r²SCAN", "program": "dft", "known_error": "On metals with no moment on V to Ni or in an f shell in our tests, it told rightly whether a magnet has a net moment or is an antiferromagnet in 4 of 7, gave moments to 7 of 18 that have no magnetic order, and made weak magnets' moments several times too large. Its competing phases and elements may have used any of our builds. Put on one zero, their energies agreed within 0.13 meV per atom in nine of ten, but about one magnetic run in fifty ended in another state."}, "notes": ["The moments are spins alone, and a site's is that within a sphere whose radius is about 0.4 of its atom's shortest bond.", "The values with spin–orbit coupling rest on a further run, with no atom moved and the spins started along c. All the others leave it out.", "The magnetic orders were compared without spin–orbit coupling, which is strong on Ru, and can change which is lowest.", "r²SCAN can give a metal moments that are too large, or that the real one lacks, and can choose the wrong order."], "caution": "Some of these results are doubtful; see the notes after them.", "structure": {"cell": {"a": 4.567, "c": 6.159}, "sites": [["Ru", "4d", 0, 0.5, 0.25], ["Ta", "2a", 0, 0, 0], ["Sn", "2b", 0, 0, 0.5]], "relaxed_in": "r²SCAN", "starting_structure": "a calculated one from the Open Quantum Materials Database"}, "values": {"magnetic_order": "antiferromagnetic", "kind_of_order_is_decided_in_this_method": false, "net_moment_μB_per_formula_unit": 0.0, "site_moments_μB": {"Ru": [0.57, -0.57]}, "with_spin_orbit": {"sizes_of_spin_moments_μB": {"Ru": 0.57}}, "without_it_on_the_same_k_points": {"sizes_of_spin_moments_μB": {"Ru": 0.58}}, "list_of_orders": [{"order": "parallel spins", "energy_meV_per_magnetic_atom": 0}, {"order": "the ground state's order (spins opposed in 1/3 of the Ru–Ru pairs at 3.18 Å)", "energy_meV_per_magnetic_atom": 6.1}, {"order": "spins opposed in 1/6 of the Ru–Ru pairs at 3.18 Å", "energy_meV_per_magnetic_atom": 8.7}, {"order": "spins opposed in 2/3 of the Ru–Ru pairs at 3.18 Å (0.3 μB on Ru)", "energy_meV_per_magnetic_atom": 26}]}, "ground_state": {"method": "r²SCAN", "program": "dft", "energy_above_hull_meV_per_atom": 26}, "notes_on_the_results": {"notes": ["By their coarse meshes of k-points, the list's energies can be several meV off.", "The crystal's relaxation began in space group Fm-3m with 4 atoms in the primitive cell, and didn't keep that symmetry.", "The crystal lies 26 meV per atom above another structure of this formula, one from OQMD in space group I4/mmm too, with much the same sites.", "The magnetic order is undecided, since the lowest states are too close to rank with confidence. One of them has a net moment of 1.0 μB per formula unit, and the values are for another. Spins are opposed in all of the Ru–Ru pairs at 3.08 Å and in none at 3.23 Å. The spins form alternating (001) layers, 3.1 Å apart. In the usual cubic axes of the undistorted crystal, they are (100) layers.", "This is the lowest state found from eight collinear starts. The list's distances and energies, per Ru, are from rougher runs with fewer k-points, on the structure to which parallel spins first relaxed. With the two compared states relaxed and with the full k-points, this state lies 3.5 meV per Ru below parallel spins. The list leaves out further states, from +39 up.", "Parallel spins gain 13.5 meV per Ru by a distortion that changes the crystal's symmetry, to which an opposed order led, and the comparison allows for that."]}}